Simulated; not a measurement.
{"material": "Fm-3m SrF₂(111) on P6₃/mmc Co(0001)", "what": "A dielectric film's permittivity, and the inverse capacitance of its ideal interface, calculated in r²SCAN+rVV10", "check_against_measurements": "The interface capacitance from this method failed its check against measurements, so it is only an ideal, abrupt interface's and shouldn't be taken for a real device's. On six measured capacitors it did worse than guessing, being about 60 m²/F too low for two of amorphous Al₂O₃, for which sapphire stood in, and from 7 too low to 9 too high for the others. The permittivities were far better than guessing, but also missed the bars that were set beforehand: the static one through a few crystals with soft modes, and the electronic one narrowly.", "cell": {"method": "Both lattices are from r²SCAN+rVV10 in VASP, and the electrode is strained to fit the film. This is the pair's smallest fit, whose faces needn't be those that would grow. The learned potential PET-MAD, with D3's dispersion, relaxed 32 placings and chose the endings and how the two lie. The potential has no spin, so it held the electrode rigid, with stand-ins for any Fe or Co. r²SCAN+rVV10 in our DFT code then relaxed the stack to 0.01 eV/Å, within any symmetry that it nearly had, and with the electrode's last 3 Å held where that potential left it. In DFT the electrode started as a ferromagnet. It wasn't searched for unstable modes, and nothing tests whether the two would react.", "film": {"bulk_lattice_lengths_A": [5.774, 5.774, 5.774], "atoms": 21, "thickness_between_outer_atoms_A": 21.5, "plane_at_the_interface_before_relaxing": "1 F"}, "electrode": {"bulk_lattice_lengths_A": [2.466, 2.466, 4.003], "atoms": 18, "thickness_between_outer_atoms_A": 10.7, "plane_at_the_interface_before_relaxing": "3 Co", "strain_in_the_plane": "−4.4% and −4.4%"}, "shortest_distance_across": "2.11 Å, from the electrode's Co to the film's F"}, "definitions": "The permittivity is along the film's normal. For a film of thickness t, 1/C per area is t/(ε ε₀) plus this one interface's inverse capacitance, and a capacitor's other interface adds its own. t counts from where the film would begin if all its atoms had the density of its middle, and each Å by which that plane is moved into the film adds 11.29/ε m²/F. A negative value only means that the film acts thinner than t. The added oxide thickness is the same quantity in Å of SiO₂. The electrode's imperfect screening is included. A small part of that, the Fermi level's rise within its bands, was worked out from its levels outside the program. Here t counts from 1.18 Å above the electrode's highest atom. Our DFT code's own output counts t from the input's dielectric_boundary, midway between the two sides, and lacks that small part, so it prints another value.", "with_relaxed_ions": {"method": "r²SCAN+rVV10, on 7×7 k-points with 0.15 eV of Gaussian smearing. A charged sheet over the film draws in 3×10¹² electrons per cm², and the values come from a straight line through the potential's change in the film. The ions relax in its field, at 0 K, with the film free along its normal and in shear but clamped in its plane. Constant forces cancel those that the first relaxation left.", "program": "Our DFT code (PAW, 500 eV)", "known_error": "The permittivity was a median of 4% from measurements at room temperature, on 39 crystals, but four of the five measured above 30 came out 18 to 110% too high. The inverse capacitance failed its check, and in trials on about 40 stacks a thicker film, a tighter relaxation or an electrode's finer k-mesh moved it by up to 0.8 m²/F, but for one that then fell into another structure.", "moment_of_the_cell_bohr_magnetons": 31.8, "errors_from_the_lines_bend_and_any_leak_alone": {"permittivity": 0.007, "inverse_capacitance_m2_per_F": 0.02}, "static_permittivity": 6.39, "inverse_interface_capacitance_m2_per_F": -0.3, "added_oxide_thickness_A": -0.1}, "with_frozen_ions": {"method": "r²SCAN+rVV10, on 7×7 k-points with 0.15 eV of Gaussian smearing. A charged sheet over the film draws in 3×10¹² electrons per cm², and the values come from a straight line through the potential's change in the film. The ions are frozen.", "program": "Our DFT code (PAW, 500 eV)", "known_error": "The permittivity was 5% too high on average, against 36 measured crystals. This inverse capacitance wasn't compared with measurements. A k-mesh twice as fine moved it by up to 0.3 m²/F on ten electrodes. VASP repeated it within 0.5 on five of the six stacks that had a value in both codes.", "moment_of_the_cell_bohr_magnetons": 31.8, "errors_from_the_lines_bend_and_any_leak_alone": {"permittivity": 0.0006, "inverse_capacitance_m2_per_F": 0.02}, "electronic_permittivity": 2.18, "inverse_interface_capacitance_m2_per_F": 0.1, "added_oxide_thickness_A": 0.0}, "bulk_crystal": {"method": "The dielectric response of the film's bulk crystal in r²SCAN+rVV10, along the film's normal, at 0 K and in a fixed cell", "program": "our DFT code", "known_error": "Against measurements, the electronic value was 5% too high on average (41 crystals). The static one was a median of 5% off (43), but up to 60% too high where a mode is soft, and over three times too high in rutile.", "pressure_at_this_lattice_GPa": -0.4, "static_permittivity": 6.49, "electronic_permittivity": 2.18}, "structure": {"about": "As relaxed above. The first 21 atoms are the film's.", "cell_in_the_plane_A": [[4.083, 0.0], [-2.041, 3.536]], "symbols": "F Sr F F Sr F F Sr F F Sr F F Sr F F Sr F F Sr F Co Co Co Co Co Co Co Co Co Co Co Co Co Co Co Co Co Co", "positions_A": "-0.01 2.36 40.27; -2.06 3.54 39.47; 2.03 1.18 38.63; -0.01 0.00 37.00; 2.03 1.18 36.16; -0.01 2.36 35.33; 2.03 1.18 33.66; -0.01 2.36 32.83; -0.01 0.00 32.00; -0.01 2.36 30.34; -0.01 0.00 29.51; 2.03 1.18 28.68; -0.01 0.00 27.02; 2.03 1.18 26.19; -0.01 2.36 25.36; 2.03 1.18 23.69; -0.01 2.36 22.86; 2.03 3.54 22.03; -0.01 2.36 20.38; 2.03 3.54 19.55; 2.03 1.18 18.81; 2.71 2.36 6.00; 4.07 0.00 8.10; 2.71 2.37 10.17; 4.07 0.00 12.27; 2.69 2.33 14.30; 4.07 0.00 16.22; 2.71 0.00 6.00; 2.03 1.18 8.10; 2.71 0.00 10.17; 2.03 1.18 12.13; 2.69 0.03 14.30; 2.03 1.18 16.69; 0.67 1.18 6.00; -0.01 2.36 8.10; 0.66 1.18 10.17; -0.01 2.36 12.26; 0.70 1.19 14.30; -0.01 2.36 16.26"}, "run_times": ["structure search with the learned potential PET-MAD and D3 (39 atoms): 87 s on 16 vCPUs (AMD EPYC).", "r²SCAN+rVV10 relaxation of the stack in our DFT code (39 atoms): 114 s on 16 vCPUs (AMD EPYC).", "r²SCAN+rVV10 gating of the stack with frozen ions in our DFT code (39 atoms): 211 s on 16 vCPUs (AMD EPYC).", "r²SCAN+rVV10 gating of the stack with relaxed ions in our DFT code (39 atoms): 473 s on 16 vCPUs (AMD EPYC).", "r²SCAN+rVV10 dielectric response of the bulk crystal in our DFT code (3 atoms): 11 s on 16 vCPUs (AMD EPYC)."]}